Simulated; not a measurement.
{"material": "amorphous Mg₃₉Al₃₇Hf₂₄ oxide", "family": "amorphous high-κ oxides", "design": {"base": "Al", "second": "Mg", "second_percent": 39, "third": "Hf", "third_percent": 24, "fourth": null, "fourth_percent": 0, "nitrogen": 0}, "nominal_atomic_percent": {"Al": 15.26, "Hf": 9.9, "Mg": 16.08, "O": 58.76}, "method": "One cell of this glass, which learned potentials quenched from the melt and DFT then relaxed. One cell's values scatter about the glass's. Springs kept the hot anions from pairing. So fast a quench leaves more disorder than a real glass has, and the composition may really crystallise or unmix. VASP then calculated the cells in r²SCAN+rVV10 at one k-point, without spin. A cell counts as relaxed if no force is over 0.15 eV/Å. A learned potential proposes how the ions follow a strain or a field, and directions in which it slides are pinned. That can leave one cell's modulus a fifth too high. The moduli are Voigt's averages, an upper bound. Neighbours are counted within 1.32 times the cation's usual distance to its three nearest anions, and their means are over the cations. The mean bond length averages each kind of bond's median. The formation energy is from the elements' crystals and molecules, whose runs had their own cutoff and k-meshes, with no correction. The electrons' responses are plain r²SCAN's. The spectrum is of independent electrons on a finer mesh, with the empty bands raised by HSE06's shift. Tauc's line is fitted where α is 30,000 to 200,000 per cm, and no gap is given where it ends well below the cells' lowest transitions. The index is at 633 nm, from ε∞ in a finite field, with that spectrum's dispersion.", "check_against_measurements": {"summary": "Against measurements on dense films and bulk glasses of oxides and oxynitrides, this method's mean error, and its root-mean-square error in a change, were: density 1% low and 5% (45 cases); Young's modulus 18% low and 21% (29 cases); index 1% high and 3% (34 cases); dielectric constant κ 3% low and 37% (76 cases); Tauc gap 13% low and 23% (31 cases, and 1 with no value). Over amorphous materials of all sorts, they were 1% high and 2% for 50 bond lengths, and 1% high and 13% for 53 coordination numbers. No formation energy or thermal conductivity was compared.", "properties": {"density": {"bar": "met", "least_change_taken_as_resolved": "12%"}, "Young's modulus": {"bar": "missed, with an error in a change of 21% (23% among films), against a bar of 11% and 64% for predicting no change", "least_change_taken_as_resolved": "26%"}, "refractive index": {"bar": "missed, with an error in a change of 4.1% among films, against a bar of 3.5% and 19% for predicting no change", "least_change_taken_as_resolved": "7%"}, "dielectric constant κ": {"bar": "missed, with an error in a change of 37% (45% among films), against a bar of 15% and 90% for predicting no change", "least_change_taken_as_resolved": "57%"}, "Tauc gap": {"bar": "missed, with an error in a change of 23%, against a bar of 9% and 39% for predicting no change", "least_change_taken_as_resolved": "26%"}, "mean bond length": {"bar": "missed, with an error in a change of 2.7% among films, against a bar of 2% and 22% for predicting no change", "least_change_taken_as_resolved": "4%"}, "mean coordination number": {"bar": "missed, with an error in a change of 13% (15% among films), against a bar of 10% and 69% for predicting no change", "least_change_taken_as_resolved": "17%"}}}, "atoms_in_the_cell": {"Al": 16, "Hf": 10, "Mg": 16, "O": 60}, "density_g_per_cm3": 4.994, "youngs_modulus_gpa": 142.577, "mean_coordination": 5.048, "mean_bond_length_angstrom": 1.976, "formation_energy_ev_per_atom": -3.284, "bulk_modulus_gpa": 108.187, "shear_modulus_gpa": 55.679, "failures": [], "structure_from_the_learned_potential": {"cubic_cell_side_angstrom": 10.589, "positions_angstrom": {"Al": [[4.596, 8.264, 1.308], [2.427, 1.227, 2.888], [0.291, 1.976, 7.936], [4.992, 4.449, 0.147], [2.578, 3.094, 9.702], [9.79, 7.924, 5.594], [8.488, 1.372, 6.64], [9.927, 7.722, 10.146], [2.064, 7.137, 6.44], [1.715, 9.345, 0.902], [8.352, 0.651, 2.36], [5.792, 10.381, 10.353], [9.919, 5.197, 3.805], [4.735, 8.435, 5.27], [2.072, 4.016, 7.27], [5.479, 0.13, 2.9]], "Hf": [[7.805, 3.877, 8.861], [8.289, 5.116, 1.308], [7.398, 6.336, 6.169], [8.472, 0.243, 9.409], [5.54, 5.558, 3.363], [9.258, 8.179, 2.451], [2.569, 6.663, 9.894], [3.673, 9.263, 8.369], [2.617, 4.318, 4.511], [5.503, 3.279, 6.005]], "Mg": [[5.331, 2.768, 2.52], [1.187, 4.244, 1.811], [10.103, 4.774, 6.449], [7.068, 8.761, 7.737], [4.651, 5.704, 7.852], [6.015, 0.224, 6.043], [6.232, 7.018, 9.98], [8.103, 2.911, 3.949], [2.75, 1.26, 6.333], [1.492, 9.474, 5.14], [5.134, 1.912, 8.736], [2.308, 6.796, 2.741], [0.288, 2.052, 4.623], [0.241, 1.432, 0.5], [0.329, 4.656, 9.581], [0.64, 9.56, 8.273]], "O": [[4.472, 5.782, 9.778], [8.679, 6.366, 3.013], [8.425, 5.077, 7.48], [10.425, 8.594, 4.078], [4.133, 1.21, 2.63], [4.237, 2.968, 10.138], [4.651, 4.424, 1.814], [6.938, 9.233, 9.664], [6.699, 1.261, 9.915], [9.173, 4.26, 10.264], [10.241, 1.215, 6.42], [5.971, 3.647, 7.986], [7.974, 9.548, 2.636], [8.2, 8.213, 6.226], [6.75, 1.365, 2.731], [2.2, 2.238, 8.184], [2.098, 5.846, 1.01], [2.29, 10.129, 7.226], [2.964, 8.111, 5.223], [5.146, 9.139, 6.915], [9.406, 1.461, 3.435], [0.047, 0.741, 9.175], [9.014, 0.703, 0.716], [9.7, 3.747, 4.834], [1.602, 0.4, 1.495], [6.727, 4.823, 10.43], [8.571, 7.068, 0.504], [1.901, 2.936, 3.102], [1.191, 3.116, 0.162], [7.212, 2.0, 5.593], [3.151, 7.204, 7.832], [0.619, 8.215, 6.598], [2.922, 8.447, 1.862], [1.968, 8.896, 9.755], [8.687, 2.143, 8.267], [7.61, 0.025, 7.338], [4.387, 0.192, 9.378], [0.135, 8.493, 1.056], [1.533, 5.478, 6.233], [7.062, 4.153, 2.634], [4.41, 8.153, 10.134], [3.65, 5.934, 3.832], [5.815, 7.084, 4.956], [1.086, 5.506, 3.573], [5.428, 9.811, 1.394], [0.253, 3.732, 7.852], [9.48, 8.998, 9.043], [5.648, 6.983, 1.866], [6.382, 6.799, 7.891], [6.693, 4.733, 5.144], [5.309, 9.876, 4.408], [9.857, 4.299, 2.193], [1.825, 2.95, 5.793], [3.821, 4.419, 6.581], [9.469, 6.227, 5.346], [1.913, 0.608, 4.466], [0.482, 6.602, 9.46], [4.559, 3.498, 4.233], [4.694, 1.53, 6.693], [2.328, 4.735, 8.951]]}}, "structure_relaxed_by_dft": {"cubic_cell_side_angstrom": 10.584, "positions_angstrom": {"Al": [[4.598, 8.262, 1.304], [2.434, 1.224, 2.886], [0.297, 1.975, 7.935], [4.983, 4.451, 0.154], [2.575, 3.087, 9.705], [9.783, 7.924, 5.58], [8.493, 1.37, 6.628], [9.93, 7.722, 10.137], [2.061, 7.139, 6.438], [1.712, 9.341, 0.901], [8.356, 0.637, 2.372], [5.787, 10.392, 10.346], [9.904, 5.194, 3.81], [4.735, 8.433, 5.269], [2.073, 4.015, 7.268], [5.489, 0.127, 2.896]], "Hf": [[7.797, 3.876, 8.86], [8.273, 5.099, 1.311], [7.402, 6.339, 6.174], [8.471, 0.248, 9.401], [5.543, 5.562, 3.366], [9.232, 8.155, 2.429], [2.561, 6.666, 9.882], [3.668, 9.261, 8.361], [2.621, 4.322, 4.51], [5.509, 3.279, 5.997]], "Mg": [[5.334, 2.77, 2.516], [1.179, 4.231, 1.819], [10.098, 4.778, 6.458], [7.062, 8.76, 7.737], [4.654, 5.682, 7.86], [6.018, 0.22, 6.042], [6.212, 7.025, 9.974], [8.111, 2.903, 3.936], [2.756, 1.259, 6.325], [1.49, 9.47, 5.136], [5.125, 1.919, 8.721], [2.288, 6.786, 2.729], [0.298, 2.055, 4.623], [0.231, 1.432, 0.515], [0.329, 4.654, 9.588], [0.638, 9.561, 8.261]], "O": [[4.469, 5.786, 9.783], [8.643, 6.35, 3.024], [8.426, 5.088, 7.491], [10.421, 8.562, 4.05], [4.14, 1.209, 2.64], [4.238, 2.97, 10.134], [4.637, 4.428, 1.82], [6.933, 9.235, 9.663], [6.7, 1.276, 9.898], [9.167, 4.246, 10.262], [10.247, 1.205, 6.42], [5.959, 3.667, 7.979], [7.958, 9.534, 2.645], [8.193, 8.219, 6.216], [6.758, 1.362, 2.735], [2.204, 2.24, 8.179], [2.064, 5.837, 0.999], [2.284, 10.129, 7.218], [2.967, 8.111, 5.226], [5.148, 9.132, 6.913], [9.417, 1.448, 3.442], [0.044, 0.747, 9.179], [9.0, 0.7, 0.722], [9.695, 3.743, 4.841], [1.603, 0.401, 1.499], [6.718, 4.809, 10.431], [8.587, 7.052, 0.512], [1.907, 2.929, 3.105], [1.185, 3.108, 0.166], [7.213, 2.002, 5.585], [3.15, 7.201, 7.832], [0.615, 8.216, 6.588], [2.92, 8.431, 1.852], [1.964, 8.893, 9.748], [8.685, 2.149, 8.25], [7.61, 0.028, 7.333], [4.39, 0.198, 9.359], [0.132, 8.497, 1.051], [1.531, 5.479, 6.234], [7.045, 4.131, 2.635], [4.404, 8.16, 10.122], [3.647, 5.94, 3.813], [5.815, 7.082, 4.951], [1.081, 5.491, 3.575], [5.421, 9.811, 1.387], [0.258, 3.73, 7.853], [9.473, 8.997, 9.037], [5.658, 6.979, 1.851], [6.376, 6.796, 7.894], [6.699, 4.736, 5.15], [5.31, 9.869, 4.405], [9.843, 4.289, 2.202], [1.825, 2.946, 5.789], [3.815, 4.416, 6.57], [9.461, 6.224, 5.347], [1.923, 0.605, 4.463], [0.478, 6.6, 9.433], [4.565, 3.503, 4.231], [4.702, 1.528, 6.685], [2.332, 4.73, 8.95]]}}, "run_times": ["melt and quench on the learned potential PET-MAD-S 1.6 (with VASP's single points, to correct its pressure), 6 runs (97 to 104 atoms): 6,659 to 6,924 s each on 4 vCPUs (AMD EPYC).", "r²SCAN+rVV10 relaxation in VASP, 6 runs (97 to 104 atoms): 244 to 575 s each on 16 vCPUs (AMD EPYC, Intel Xeon).", "r²SCAN response to a field in VASP, 4 runs (97 to 104 atoms): 552 to 1,332 s each on 16 vCPUs (AMD EPYC, Intel Xeon).", "r²SCAN+rVV10 force constants in VASP, 4 runs (97 to 104 atoms): 451 to 988 s each on 16 vCPUs (AMD EPYC, Intel Xeon).", "r²SCAN+rVV10 elastic constants in VASP, 6 runs (97 to 104 atoms): 714 to 1,329 s each on 16 vCPUs (AMD EPYC, Intel Xeon).", "HSE06 levels in VASP, 4 runs (97 to 104 atoms): 93 to 226 s each on 16 vCPUs (Intel Xeon).", "r²SCAN optical spectrum in VASP, 4 runs (97 to 104 atoms): 377 to 817 s each on 16 vCPUs (AMD EPYC, Intel Xeon)."]}